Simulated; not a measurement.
{"formula": "LaFe12O19", "space_group": "Cmcm", "property": "band gap", "method": {"name": "HSE06, without phonons or spin–orbit coupling", "program": "dft", "known_error": "In our tests on 44 magnetic insulators of 3d metals, HSE06 missed the measured gap, mostly an edge of absorption, by 0.7 eV on average, and was usually too wide."}, "notes": ["The least direct gap is taken within one spin.", "HSE06 can hold up moments and open a false gap in a compound that is really a metal, as many with one d electron or a mixed valence are.", "Coordinates of k are in the reciprocal axes of the conventional cell.", "The remaining notes are on the crystal's structure and ground state.", "r²SCAN+U can choose the wrong magnetic order, or give one to a crystal that really has none."], "caution": "Some of these results are doubtful; see the notes after them.", "structure": {"cell": {"a": 5.964, "b": 10.174, "c": 22.879}, "sites": [["La", "4c", 0, 0.359, 0.25], ["Fe", "4a", 0, 0, 0], ["Fe", "4c", 0, 0.0035, 0.25], ["Fe", "8f", 0, 0.1715, 0.1097], ["Fe", "8f", 0, 0.3284, 0.6897], ["Fe", "8f", 0, 0.3338, 0.527], ["Fe", "16h", 0.2485, 0.419, 0.1087], ["O", "4c", 0, 0.8198, 0.25], ["O", "8f", 0, 0.0027, 0.1546], ["O", "8f", 0, 0.154, 0.5553], ["O", "8f", 0, 0.3364, 0.0582], ["O", "8f", 0, 0.4975, 0.1531], ["O", "8g", 0.2159, 0.5802, 0.25], ["O", "16h", 0.2298, 0.0804, 0.0541], ["O", "16h", 0.2357, 0.258, 0.1563]], "relaxed_in": "r²SCAN+U (U = 2.5 eV on Fe)", "starting_structure": "a calculated one from the Materials Project"}, "values": {"band_gap_eV": 0.48, "gap_type": "indirect", "valence_top_at": "zone-boundary point k = (0, 1, 0)", "conduction_bottom_at": "Γ", "least_direct_gap_eV": 0.67, "least_direct_gap_at": "Γ", "sizes_of_the_largest_moments_within_atomic_spheres_μB": {"Fe": 3.97, "O": 0.38}}, "ground_state": {"method": "r²SCAN+U", "program": "dft", "energy_above_hull_meV_per_atom": 33, "band_gap_eV": 0.0, "magnetic_order": "ferrimagnetic"}, "notes_on_the_results": {"notes": ["Both edges belong to the minority spin.", "HSE06's run for the gap ends with other moments than the ground state's: the net moment per formula unit goes from 21.00 to 19.00 μB.", "The remaining notes are on the crystal's structure and ground state.", "The ground state's Fermi level lies about 0.1 eV above a gap of about 1.5 eV, with 2 electrons between them for every 64 atoms.", "The crystal comes out as a metal with its U, which suits insulators: a U favours moments, and an order of charges or orbitals that would open a gap can be missed."]}, "run_times": {"this_property": ["HSE06 single point with band energies, 3 runs (64 atoms, 9 k-points, spin-polarised): from 1.8 min to 3.3 min (both of those: bands at 3 k-points) on 32 vCPUs (Intel Xeon), summing to 7.1 min.", "PBEsol+U single point, 2 runs (64 atoms, 9 k-points, spin-polarised): 84 to 87 s each on 4 vCPUs (Intel Xeon).", "PBEsol+U search for the lowest filling of the orbitals (64 atoms, 9 k-points, spin-polarised, light settings): 19 min on 16 vCPUs (Intel Xeon).", "Together these used 8.9 vCPU-hours."]}}